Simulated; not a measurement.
{"material": "rutile TiO₂ with 1 Be for Ti and 2 Sb for Ti in 8 formula units, in the lowest arrangement found, stress-free", "wanted": "its permittivity, soft modes and gap, as a capacitor's dielectric", "series": ["rutile TiO₂ with 1 Be for Ti in 8 formula units, made neutral, in the lowest arrangement found, stress-free: what makes it neutral changes", "rutile TiO₂ with 1 Be for Ti and 2 M for Ti in 8 formula units, in the lowest arrangement found, stress-free: M changes", "rutile TiO₂ with 1 M for Ti and 2 Sb for Ti in 8 formula units, in the lowest arrangement found, stress-free: M changes", "rutile TiO₂ with n times 1 Be for Ti and 2 Sb for Ti, in the lowest arrangement found, stress-free: the share changes"], "method": "Plane-wave PAW DFT in VASP 6.6.1 (a patched build, r10), at 0 K and without spin, in a neutral periodic cell, Ti₅BeSb₂O₁₆. It has a cutoff of 600 eV, mostly the GW potentials, a correction for Pulay stress, and 16 k-points, moved a quarter of a step off Γ. The learned potential PET-MAD relaxed all 12 distinct arrangements of the added and missing atoms. It then searched for distortions from 202 shaken starts, and PBEsol relaxed its lowest 4 minima and went on from the lowest. The arrangements had two searches, of which the second and longer favoured symmetric ones, and replaced the first only if PBEsol put it 3 meV per formula unit lower. As the cell repeats, its added Be and Sb atoms form an endless network of sites under 4.7 Å apart. Each functional relaxed the atoms and the lattice itself, and went on downhill wherever a vibration at Γ was unstable, alone or with a strain, whose stiffness was taken from the learned potential. So only distortions with this cell's period were tried. Force constants are by central differences: along all 69 directions in PBEsol, and along the soft and polar ones (9 in r²SCAN+rVV10 and 10 in the LDA) in the others, with PBEsol's between the rest. Optical permittivities and Born charges are by perturbation theory, which VASP doesn't have for meta-GGAs. So each permittivity that is labelled r²SCAN+rVV10 has that functional's structure and forces, but PBEsol's optical part and Born charges on that structure. For fields of 1 MV/cm, the atoms are relaxed at fixed strain under the field's forces on their zero-field Born charges, with the symmetry that the field leaves. Gaps are on a finer mesh through Γ. A hybrid's is for the r²SCAN+rVV10 structure, as PBEsol's gap there plus the hybrid's change from it on a coarse mesh. The dielectric-dependent hybrid is PBE0 with its share of exact exchange set to 1 over PBEsol's mean optical permittivity there.", "definitions": "Permittivities are relative and at fixed strain, for one domain with classical ions at 0 K, and have no part from moving walls, hopping defects or carriers. a, b and c are the conventional axes of the ideal rutile structure, as this cell deforms them. Where it shears them, values along a, b and c are along the three perpendicular directions that lie nearest to them. A mean is a third of the trace. A numerical range is for every force constant being 0.1 eV/Å² stiffer or softer, and a permittivity is given as over a value where a direction that carries a dipole is too flat to resolve. The permittivity between two fields is the change in electric displacement over the change in field, each applied to the relaxed cell. An axis's soft mode is the lowest transverse vibration that gives at least a tenth of the ions' permittivity along it, or else the one that gives most. Where several give about a tenth, a slight change in the forces can change which that is. A negative frequency is an imaginary one. A polar distortion is one that allows a polarisation which the ions on their ideal sites wouldn't, and may be only a dopant's off-centring. Shifts are from the nearest ideal sites, less the anions' mean shift. Their polarisation has no part from the electrons, and includes that of the atoms that move around a dopant or vacancy, which isn't ferroelectricity. Space groups hold within 0.012 Å, and coordinations are Hoppe's effective ones. A cell's framework is the bonds of the cations on Ti's sites, up to 1.3 times each one's mean length. The cell counts as its phase while it keeps most of the ideal framework's bonds, gains few others, and keeps roughly its shape, so it may be tilted, distorted, or rebuilt around a dopant.", "known_errors": ["Against measurements, where the first method is judged by marks that were set beforehand. In these checks alone, a cell with any polar distortion counts as having a 1/ε of 0, since none of the measured crystals is ferroelectric.", "1/ε of rutile, anatase, SnO₂ and GeO₂ at room temperature, in r²SCAN+rVV10, PBEsol and the LDA: 7 values are off by a mean 27%, 31% and 21%, or with signs −23%, −31% and −19% (mark 20%). That misses.", "1/ε of rutile, titanates and BaZrO₃ under 50 K, in r²SCAN+rVV10, PBEsol and the LDA: 6 values are off by a mean 32%, 49% and 31%, or with signs −27%, −49% and −2.7% (mark 20%). That misses.", "1/ε between undoped oxides or their axes, in r²SCAN+rVV10, PBEsol and the LDA: 20 changes are off by 23%, 24% and 26% of their mean size (mark 50%); the sign is right in 20, 20 and 20 of 20 (mark 80%). That passes. Scored again afterwards, with each polar cell's own permittivity: 20 changes are off by 24%, 26% and 26% of their mean size; the sign is right in 20, 19 and 20 of 20.", "1/ε with doping or alloying, in rutile, perovskites and MgO, where Al in rutile has only a sign, in r²SCAN+rVV10, PBEsol and the LDA: 7 changes are off by 132%, 122% and 136% of their mean size (mark 50%); the sign is right in 8, 5 and 7 of 10 (mark 80%). That misses. Scored again afterwards, with each polar cell's own permittivity: 7 changes are off by 62%, 72% and 63% of their mean size; the sign is right in 8, 6 and 7 of 10.", "SrTiO₃'s permittivity between ±1 MV/cm at room temperature, from a fit that is probably extrapolated, and which of two directions in rutile a field lowers more, in r²SCAN+rVV10, PBEsol and the LDA: 1 value is off by 39%, 54% and 17%, or with signs 39%, 54% and 17% (mark 30%); the sign is right in 1, 1 and 1 of 1 (mark 100%). That misses.", "Undoped oxides' soft modes at room temperature, in r²SCAN+rVV10, PBEsol and the LDA: 11 values are off by a mean 17%, 27% and 15%, or with signs −14%, −27% and −9% (mark 15%). That misses.", "Undoped oxides' lattice constants at room temperature, in r²SCAN+rVV10, PBEsol and the LDA: 12 values are off by a mean 0.2%, 0.3% and 1.2%, or with signs −0.2%, −0.3% and −1.2% (mark 0.5%). That passes.", "Undoped oxides' optical permittivity, which for the first method is PBEsol's on its structure, in r²SCAN+rVV10, PBEsol and the LDA: 7 values are off by a mean 15%, 16% and 15%, or with signs 15%, 16% and 15% (mark 10%). That misses.", "Undoped oxides' gaps, mostly optical ones, in HSE06, the dielectric-dependent hybrid, r²SCAN+rVV10, PBEsol and the LDA: 18 values are off by a mean 8%, 6%, 29%, 42% and 40%, or with signs −2.6%, 3.0%, −29%, −42% and −40% (mark 10%); 11 changes are off by 38%, 20%, 38%, 48% and 43% of their mean size (mark 50%); the sign is right in 10, 11, 10, 9 and 10 of 11 (mark 80%). That passes.", "Undoped rutile TiO₂ is much too soft here. Its permittivity in r²SCAN+rVV10 is about 270 along a and 440 along c, against a measured 90 and 167 at room temperature, and 115 and 251 at 4 K (Samara and Peercy). So it probably turns polar too readily with strain or dopants. In PBEsol even the stress-free crystal distorts, by its vibration at (½, ½, ¼), which the real one doesn't.", "A ferroelectric cell's permittivity is that of one frozen domain. So a dopant or strain that makes it more polar can lower it here, and yet raise it at room temperature, by bringing the Curie point nearer. No such permittivity has a check against measurements.", "A finer k-mesh moved a soft mode's force constant by up to 0.1 eV/Å² in rutile, anatase and SrTiO₃, which is about 3% of a permittivity of 100, and 30% of one of 1,000. Equivalent axes can differ by as much. Four cases were repeated whole on finer meshes, which moved their gaps by under 1%.", "In the first 63 repeats in Quantum ESPRESSO, with other potentials, PBEsol's 1/ε differed by a median 3%. Soft crystals differed more: KTaO₃'s permittivity was about 330 here and 2,500 there, and BaO's 109 and 75.", "A doped cell is one arrangement, and not an average over them. So the arrangement, and the cell's shape, can decide the sign of a change, and of a trend with the share.", "The learned potential slightly favours polar forms. Of the first 135 cells that were searched again from another seed, two ended lower, by 1 and 4 meV per formula unit. "], "doubts": ["Some of these results are doubtful; see the notes after them."], "static_permittivity_along_a_b_c": {"r²SCAN+rVV10": [33.9, 37.9, 37.2], "PBEsol": [35.6, 40.9, 40.4], "LDA": [32.4, 37.4, 35.6]}, "mean_static_permittivity": {"r²SCAN+rVV10": 36.3, "PBEsol": 39.0, "LDA": 35.1}, "principal_static_permittivities": {"r²SCAN+rVV10": [23.3, 37.2, 48.6], "PBEsol": [25.1, 40.3, 51.6], "LDA": [22.8, 35.5, 47.0]}, "optical_permittivity_along_a_b_c": {"PBEsol on the r²SCAN+rVV10 structure": [5.49, 5.58, 6.15], "PBEsol": [5.49, 5.58, 6.14], "LDA": [5.5, 5.59, 6.14]}, "along b (the most polarisable axis in PBEsol)": {"static_permittivity's_numerical_range": {"r²SCAN+rVV10": [37.1, 38.8], "PBEsol": [39.9, 42.0], "LDA": [36.5, 38.2]}, "permittivity_between_fields_of_±1_MV_per_cm": {"r²SCAN+rVV10": 38.5, "PBEsol": 41.1, "LDA": 37.1}, "polarisation_gained_in_each_field_uC_per_cm2": {"r²SCAN+rVV10": [3.19, 3.45], "PBEsol": [3.39, 3.72], "LDA": [3.13, 3.27]}, "energy_stored_in_each_field_J_per_cm3": {"r²SCAN+rVV10": [1.57, 1.75], "PBEsol": [1.66, 1.88], "LDA": [1.54, 1.64]}}, "soft_mode_along_a_b_c_per_cm": {"r²SCAN+rVV10": [101, 101, 151], "PBEsol": [95, 111, 129], "LDA": [99, 116, 158]}, "its_share_of_the_ions'_permittivity": {"r²SCAN+rVV10": [0.21, 0.1, 0.21], "PBEsol": [0.21, 0.13, 0.13], "LDA": [0.18, 0.11, 0.17]}, "the_cell's_lowest_and_highest_optical_vibration_per_cm": {"PBEsol": [95, 857]}, "gap_eV": {"r²SCAN+rVV10": 2.35, "PBEsol": 1.84, "LDA": 1.89, "HSE06": 3.54, "dielectric-dependent hybrid": 3.55}, "dielectric-dependent_hybrid's_share_of_exact_exchange": 0.174, "space_group": {"r²SCAN+rVV10": "P1, with a polar distortion", "PBEsol": "P1, with a polar distortion", "LDA": "P1, with a polar distortion"}, "a_b_c_A": {"r²SCAN+rVV10": [4.596, 4.702, 2.959], "PBEsol": [4.611, 4.72, 2.957], "LDA": [4.563, 4.681, 2.933]}, "angles_deg": {"r²SCAN+rVV10": [89.7, 89.9, 89.5], "PBEsol": [89.7, 89.8, 89.6], "LDA": [89.7, 89.9, 89.6]}, "volume_per_formula_unit_A3": {"r²SCAN+rVV10": 31.97, "PBEsol": 32.18, "LDA": 31.32}, "mean_polar_shift_of_Ti_along_a_b_c_A": {"r²SCAN+rVV10": [0.066, 0.051, 0.058], "PBEsol": [0.073, 0.051, 0.06], "LDA": [0.065, 0.044, 0.059]}, "polarisation_of_the_ions'_shifts_by_formal_charges_uC_per_cm2": {"r²SCAN+rVV10": 28.2, "PBEsol": 29.4, "LDA": 28.4}, "what_explains_them_in_r²SCAN+rVV10": {"by_element": {"Be": {"mean_bond_A": 1.617, "shortest_bond_A": 1.577, "coordination": 3.4, "largest_shift_A": 1.45, "mean_PBEsol_born_charge_along_a_b_c_e": [2.3, 1.76, 2.6]}, "Sb": {"mean_bond_A": 1.985, "shortest_bond_A": 1.916, "coordination": 5.9, "largest_shift_A": 0.15, "mean_PBEsol_born_charge_along_a_b_c_e": [5.51, 5.91, 4.8]}, "Ti": {"mean_bond_A": 1.932, "shortest_bond_A": 1.79, "coordination": 5.4, "largest_shift_A": 0.28, "mean_PBEsol_born_charge_along_a_b_c_e": [5.17, 5.35, 6.31]}, "O": {"largest_shift_A": 0.27, "mean_PBEsol_born_charge_along_a_b_c_e": [-2.45, -2.52, -2.74]}}, "framework's_bonds": {"ideal": 48, "lost": 3, "new": 1}, "valence_edge": {"over_the_mean_potential_at_the_oxygen_cores_eV": 122.63, "elements'_shares": {"O": 0.98}}, "conduction_edge": {"over_the_mean_potential_at_the_oxygen_cores_eV": 124.98, "elements'_shares": {"Ti": 0.63, "O": 0.2, "Sb": 0.17}}}, "changes": {"from": "rutile TiO₂, stress-free", "1000 over the mean static permittivity": {"r²SCAN+rVV10": 24.4, "PBEsol": 23.6, "LDA": 24.4, "methods_agree_on_the_sign": "yes"}, "the permittivity between fields of ±1 MV/cm along the most polarisable axis": {"r²SCAN+rVV10": -265.5, "PBEsol": -373.9, "LDA": -234.9, "methods_agree_on_the_sign": "yes"}, "the gap, in eV": {"r²SCAN+rVV10": 0.14, "PBEsol": -0.03, "LDA": 0.05, "HSE06": 0.14, "dielectric-dependent hybrid": 0.55, "methods_agree_on_the_sign": "no"}}, "r²SCAN+rVV10_structure": {"cell_A": [[4.614, 4.72, 0.016], [4.577, -4.683, -0.005], [-4.603, -0.032, -5.923]], "fractional_positions": {"Be": "0.5501 0.7644 0.7495", "Sb": "0.1324 0.6438 0.2760; 0.8591 0.3765 0.7403", "Ti": "0.2532 0.2567 0.5195; 0.6035 0.1111 0.2056; 0.0173 0.0173 0.0095; 0.7523 0.7580 0.4820; 0.4880 0.4913 0.9925", "O": "0.3446 0.1993 0.7539; 0.4031 0.5736 0.7521; 0.0281 0.7355 0.4942; 0.4544 0.7597 0.5100; 0.1228 0.3280 0.2510; 0.1084 0.9364 0.2579; 0.1863 0.5250 0.0037; 0.8826 0.0784 0.7529; 0.8250 0.6881 0.7520; 0.5394 0.2378 0.4945; 0.9359 0.2714 0.4972; 0.6048 0.4306 0.2419; 0.2925 0.9986 0.0210; 0.6905 0.9983 0.9905; 0.6242 0.8260 0.2471; 0.8014 0.4943 0.0051"}}, "notes_on_the_results": {"doubts": ["The rutile cell is partly rebuilt, since its framework has 1 bond that the ideal phase lacks.", "In r²SCAN+rVV10, PBEsol and the LDA the cell is polar, so its permittivity may be a frozen ferroelectric's, and far from that at room temperature."]}, "run_times": ["a search with the learned potential PET-MAD, 3 runs (24 atoms): 94 to 127 s each on 16 vCPUs (AMD EPYC, Intel Xeon).", "a search with the learned potential PET-MAD, 3 runs (24 atoms): 102 to 308 s each on 32 vCPUs (AMD EPYC, Intel Xeon).", "PBEsol relaxation in VASP, 19 runs (24 atoms): 68 to 427 s each on 16 vCPUs (AMD EPYC, Intel Xeon).", "PBEsol forces on displaced atoms in VASP, 18 runs (24 atoms): 541 to 1,485 s each on 16 vCPUs (AMD EPYC, Intel Xeon).", "r²SCAN+rVV10 relaxation in VASP, 3 runs (24 atoms): 358 to 920 s each on 16 vCPUs (AMD EPYC, Intel Xeon).", "PBEsol permittivity and Born charges by perturbation theory in VASP, 3 runs (24 atoms): 1,035 to 1,876 s each on 16 vCPUs (AMD EPYC, Intel Xeon).", "r²SCAN+rVV10 forces on displaced atoms in VASP, 8 runs (24 atoms): 679 to 1,112 s each on 16 vCPUs (AMD EPYC, Intel Xeon).", "r²SCAN+rVV10 relaxation under constant forces in VASP, 4 runs (24 atoms): 617 to 1,651 s each on 16 vCPUs (AMD EPYC, Intel Xeon).", "r²SCAN+rVV10 levels on a fine mesh in VASP (24 atoms): 784 s on 16 vCPUs (AMD EPYC).", "PBEsol relaxation under constant forces in VASP, 2 runs (24 atoms): 302 to 398 s each on 16 vCPUs (AMD EPYC).", "PBEsol levels on a fine mesh in VASP, 4 runs (24 atoms): 187 to 477 s each on 16 vCPUs (AMD EPYC).", "LDA relaxation in VASP, 3 runs (24 atoms): 84 to 280 s each on 16 vCPUs (AMD EPYC, Intel Xeon).", "LDA forces on displaced atoms in VASP, 7 runs (24 atoms): 98 to 1,361 s each on 16 vCPUs (AMD EPYC).", "LDA permittivity and Born charges by perturbation theory in VASP (24 atoms): 1,316 s on 16 vCPUs (AMD EPYC).", "LDA relaxation under constant forces in VASP, 2 runs (24 atoms): 211 to 294 s each on 16 vCPUs (AMD EPYC).", "LDA levels on a fine mesh in VASP (24 atoms): 189 s on 16 vCPUs (Intel Xeon).", "HSE06 single point in VASP, 3 runs (24 atoms): 553 to 973 s each on 32 vCPUs (AMD EPYC, Intel Xeon).", "dielectric-dependent hybrid single point in VASP (24 atoms): 700 s on 32 vCPUs (AMD EPYC)."]}